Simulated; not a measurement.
{"formula": "Ba2Cu2IrO6", "space_group": "R-3m", "property": "magnetic ground state among collinear orders", "method": {"name": "r²SCAN", "program": "The DFT code, and the DFT code for spin–orbit coupling, in r²SCAN's locally collinear form", "known_error": "On oxides and halides that come out as metals without a U in our tests, it told rightly whether a magnet has a net moment or is an antiferromagnet in 25 of 44, and gave moments to 32 of 38 that have no magnetic order. Its competing phases and elements may have used one too. Put on one zero, their energies agreed within 0.13 meV per atom in nine of ten, but about one magnetic run in fifty ended in another state."}, "notes": ["The moments are spins alone, and a site's is that within a sphere whose radius is about 0.4 of its atom's shortest bond. That holds only a third to three quarters of a 4d or 5d ion's spin.", "The values with spin–orbit coupling rest on a further run, with no atom moved and the spins started along c. All the others leave it out.", "r²SCAN binds monovalent Cu in oxides too weakly against divalent Cu and the metal, by about 0.1 eV for each Cu atom in our test against measurement. So it makes Cu₂O unstable against CuO and Cu, though the real one is stable.", "Without a U, r²SCAN can turn an insulating oxide or halide with moments into a metal.", "The magnetic orders were compared without spin–orbit coupling, which is strong on Ir, and can change which is lowest.", "r²SCAN can give a metal moments that are too large, or that the real one lacks, and can choose the wrong order."], "caution": "Some of these results are doubtful; see the notes after them.", "structure": {"cell": {"a": 5.878, "c": 15.642}, "sites": [["Ba", "6c", 0, 0, 0.2236], ["Cu", "6c", 0, 0, 0.4146], ["Ir", "3a", 0, 0, 0], ["O", "18h", 0.1507, 0.8493, 0.0788]], "relaxed_in": "r²SCAN", "starting_structure": "a calculated one from the Alexandria database"}, "values": {"magnetic_order": "antiferromagnetic", "kind_of_order_is_decided_in_this_method": true, "net_moment_μB_per_formula_unit": 0.0, "site_moments_μB": {"Cu": [0.14, -0.14], "Ir": [0.75, -0.75], "O": [0.13, -0.13, 0.07, -0.07]}, "with_spin_orbit": {"sizes_of_spin_moments_μB": {"Ir": 0.63}}, "without_it_on_the_same_k_points": {"sizes_of_spin_moments_μB": {"Ir": 0.75}}, "list_of_orders": [{"order": "spins opposed in 2/3 of the Ir–Ir pairs at 5.87 Å and 2/3 at 6.23 Å", "energy_meV_per_magnetic_atom": -19.2}, {"order": "the ground state's order (spins opposed in 2/3 of the Ir–Ir pairs at 5.87 Å and 1/3 at 6.23 Å)", "energy_meV_per_magnetic_atom": -19.2}, {"order": "parallel spins (0.4 μB on Ir)", "energy_meV_per_magnetic_atom": 0}]}, "ground_state": {"method": "r²SCAN", "program": "The DFT code, and the DFT code for spin–orbit coupling, in r²SCAN's locally collinear form", "energy_above_hull_meV_per_atom": 68}, "notes_on_the_results": {"notes": ["By their coarse meshes of k-points, the list's energies can be several meV off.", "Spins are opposed in 2/3 of the Ir–Ir pairs at 5.88 Å and in 1/3 at 6.22 Å. The spins form alternating (101) layers, 4.8 Å apart.", "This is the lowest state found from 11 collinear starts. The list's distances and energies, per Ir, are from rougher runs with fewer k-points, on the structure relaxed from parallel spins. With the two compared states relaxed and with the full k-points, this state lies 22 meV per Ir below parallel spins. The list leaves out further states, from +0.4 up.", "By our own fit to the orders' energies, the Ir–Ir pairs at 5.87 Å favour opposed spins, yet this order has 1/3 of them parallel. So a non-collinear order, which this search leaves out, is likely to be lower.", "In its magnetic order, a distortion shifts atoms by up to 0.01 Å, which is averaged out in the structure that is given.", "The spins' common axis was held where it started, and another may be lower in energy.", "With spin–orbit coupling, Ir's spin density can point many ways within each atom, and r²SCAN has no unique form for that. The run with it takes the locally collinear form, which follows the spin's direction at each point. The gap and Ir's spin can depend strongly on that choice, and on the code. The projected form, which is the DFT code's default and takes only the spin along one axis, tends to give narrower gaps, and the multicollinear form wider ones. None is known to be the most accurate.", "The integral of the spin density's size, whatever its direction, is 1.94 μB per formula unit with the coupling and 2.20 without it."]}}